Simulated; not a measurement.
{"formula": "Bi5S7", "space_group": "C2/m", "property": "orbital make-up of the electronic states", "method": {"name": "r²SCAN+rVV10, with Löwdin's projections of the states", "program": "our DFT code", "known_error": "In our tests on 61 crystals, our DFT code and VASP agreed within 0.05 eV on a centre and 1 point on a share nine times in ten, but another choice of orbitals often changes a share by 10 to 60% of itself, and typically moves a centre by 0.1 eV, or by 0.3 for an early metal's d and 0.7 for a metal's p."}, "notes": ["Our DFT code projects the states on free atoms' orbitals, made orthogonal by Löwdin's method, and our own script averages over energy, so counts and shares are approximate.", "A shell's centre is the mean energy of the middle 80% of its filled states, over all its element's atoms, and its marks are the means around their 10% and 90% points. Its count includes its share of the bonds, so a formally empty shell has one too.", "Energies are from the Fermi level, and states are counted down to −17 eV. A shell may have gaps between its marks, so its centre is a mean and needn't be a level. Weight in a distant band can pull a mark far out, and the centre too.", "Densities of states are of both spins, and are converged to about 5%, except beside narrow peaks and in dips. Those at the Fermi level are averaged over about 0.1 eV, so beside a steep edge they take in its tail.", "The rest of the states lies in shells that aren't named, such as most elements' outer s, or in no orbital, as between the atoms.", "These states are calculated without spin–orbit coupling, which would split Bi 6p."], "structure": {"cell": {"a": 13.099, "b": 4.137, "c": 11.818, "beta": 105.68}, "sites": [["Bi", "2a", 0, 0, 0], ["Bi", "4i", 0.1194, 0, 0.4348], ["Bi", "4i", 0.3113, 0, 0.1769], ["S", "2d", 0, 0.5, 0.5], ["S", "4i", 0.0476, 0, 0.784], ["S", "4i", 0.2695, 0, 0.6454], ["S", "4i", 0.3433, 0, 0.9571]], "relaxed_in": "r²SCAN+rVV10", "starting_structure": "a calculated one from the Alexandria database"}, "values": {"filled_shells": {"Bi 6s": {"electrons_per_atom": 2.0, "centre_eV": -11.54, "lower_mark_eV": -15.0, "upper_mark_eV": -4.9}, "Bi 6p": {"electrons_per_atom": 2.2, "centre_eV": null, "lower_mark_eV": null, "upper_mark_eV": -2.3}, "S 3p": {"electrons_per_atom": 4.7, "centre_eV": -3.92, "lower_mark_eV": -6.8, "upper_mark_eV": -2.2}}, "states_at_the_fermi_level_per_eV_per_atom": 0.31, "mean_states_per_eV_per_atom_in_ranges_from_the_fermi_level": {"−1.5 to 0 eV": 0.056, "−0.3 to 0 eV": 0.2, "0 to 0.3 eV": 0.39, "0 to 1.5 eV": 0.55}, "shares_at_the_fermi_level_percent": {"Bi 6p": 71, "S 3p": 14, "Bi 6s": 1, "the rest": 14}, "states_at_the_fermi_level_per_eV_per_atom_of_its_element": {"Bi 6s": 0.007, "Bi 6p": 0.53, "S 3p": 0.075}}, "ground_state": {"method": "r²SCAN+rVV10", "program": "our DFT code", "energy_above_hull_meV_per_atom": 69, "magnetic_order": "none"}, "notes_on_the_results": {"notes": ["Part of Bi 6p lies far down, among the s bands, which pull its lower mark down to −13.3 eV, and can pull its centre too, which comes out at −5.62 eV, so neither is given as a value.", "Within 1.5 eV of the Fermi level the density of states, per eV and atom and averaged over about 0.1 eV, is highest (0.72) at +1.05 eV. Unaveraged, it is under 0.002, as in a gap or a very light band, from about −1.64 to −0.74 eV."]}, "run_times": {"this_property": ["Our DFT code, r²SCAN+rVV10 single point with density of states (12 atoms, 243 k-points, 1,734-point k-mesh for the density of states): 59 s on 16 vCPUs (AMD EPYC)."]}}